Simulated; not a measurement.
{"formula": "CaCe2Se2F4", "space_group": "I4/mmm", "property": "magnetic ground state among collinear orders", "method": {"name": "r²SCAN", "program": "dft", "known_error": "On compounds of Ce, Yb and the actinides in our tests, it told rightly whether a magnet has a net moment or is an antiferromagnet in 29 of 41, and gave moments to 30 of 43 that have no magnetic order. Its competing phases and elements may have used any of our builds. Put on one zero, their energies agreed within 0.13 meV per atom in nine of ten, but about one magnetic run in fifty ended in another state."}, "notes": ["The moments are spins alone, and a site's is that within a sphere whose radius is about 0.4 of its atom's shortest bond.", "r²SCAN leaves the 4f electron of trivalent Ce at the Fermi level, which can make an insulator a metal. A partly filled 4f shell has several states in r²SCAN, and a calculation can end in one that is up to 0.1 eV per atom above the lowest.", "Beside the open 4f shell of trivalent Ce, Eu or Yb, the gap in r²SCAN usually opens at the 4f levels, and was 4 to 8 times too narrow in our tests on five oxides.", "The moment on Ce is the spin alone, without the orbital moment, which opposes the spin and is usually larger."], "caution": "Some of these results are doubtful; see the notes after them.", "structure": {"cell": {"a": 4.018, "c": 19.959}, "sites": [["Ca", "2a", 0, 0, 0], ["Ce", "4e", 0, 0, 0.3536], ["Se", "4e", 0, 0, 0.196], ["F", "8g", 0, 0.5, 0.0656]], "relaxed_in": "r²SCAN", "starting_structure": "a calculated one, made by putting other elements into a structure from the Materials Project or the Crystallography Open Database and relaxing it with the learned potential PET-OMat"}, "values": {"magnetic_order": "antiferromagnetic", "kind_of_order_is_decided_in_this_method": false, "net_moment_μB_per_formula_unit": 0.0, "site_moments_μB": {"Ce": [0.97, -0.97]}, "list_of_orders_from_another_structure_or_filling": [{"order": "the ground state's order (spins opposed in none of the Ce–Ce pairs at 4.02 Å, all at 5.02 Å, none at 5.68 Å and all at 5.84 Å)", "energy_meV_per_magnetic_atom": -0.5}, {"order": "spins opposed in none of the Ce–Ce pairs at 4.02 Å, none at 5.02 Å, none at 5.68 Å and all at 5.84 Å", "energy_meV_per_magnetic_atom": -0.3}, {"order": "spins opposed in half of the Ce–Ce pairs at 4.02 Å, half at 5.02 Å, all at 5.68 Å and none at 5.84 Å", "energy_meV_per_magnetic_atom": -0.2}, {"order": "parallel spins", "energy_meV_per_magnetic_atom": 0}]}, "ground_state": {"method": "r²SCAN", "program": "dft", "energy_above_hull_meV_per_atom": 9}, "notes_on_the_results": {"notes": ["By their coarse meshes of k-points, the list's energies can be several meV off.", "The runs in the list of orders had another structure, spin state or filling of the orbitals than the ground state, so their energies don't measure the coupling of its spins.", "The lowest orders that were compared lie within 1 meV per magnetic atom of each other, so in this method the crystal would order only below about 10 K, if at all, unless other pairs of spins couple more strongly.", "The magnetic order is undecided, since the lowest states are too close to rank with confidence. One of them has a net moment of 2.0 μB per formula unit, and the values are for another. Spins are parallel out to 4.02 Å, and opposed in all of the Ce–Ce pairs at 5.02 Å and in none at 5.68 Å. The spins form alternating (001) layers, 4.1 to 5.8 Å apart. The pairs that Se bridges at over 140° are Ce–Se–Ce at 5.68 Å (142°), all parallel.", "This is the lowest state found from 19 collinear starts. The list's distances and energies, per Ce, are from rougher runs with fewer k-points, on one structure close to the final one. With the two compared states relaxed and with the full k-points, this state lies 0.5 meV per Ce below parallel spins. The gap depends on the order: in r²SCAN and on the same k-points, another state, with a net moment of 2.0 μB per formula unit, has a gap that is 0.09 eV narrower. In the rougher runs, an opposed order at +0.2 meV per Ce has a gap in r²SCAN that is 0.21 eV wider than parallel spins'. The list leaves out further states, from +0.2 up.", "Parallel spins gain 212 meV per Ce on leaving the crystal's symmetry, under which the electrons share a degenerate level's orbitals equally. That comes from filling some of those orbitals rather than others, together with the distortion, and mostly from the filling if the atoms hardly move. The comparison of the orders allows for it.", "Spin–orbit coupling, which the search of orders leaves out, splits an f shell's levels by itself, so the real crystal may gain nothing by distorting."]}}